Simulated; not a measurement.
{"defect": "a vacancy of O", "passivant": "F", "place": "1.0 Å into the amorphous Al₂O₃ from interface 2, β-Ga₂O₃(-201) over amorphous Al₂O₃", "stack": "amorphous Al₂O₃ on β-Ga₂O₃(-201)", "series": ["the passivants of one O vacancy (at O229, a vacancy of O) in a stack of amorphous Al₂O₃ on β-Ga₂O₃(-201), by the passivant"], "model": "The clean cell has 270 atoms and is 10.6 × 10.6 Å in the plane. It repeats 14 Å of β-Ga₂O₃ and 11 Å of amorphous Al₂O₃, with no vacuum. The periodic stack has 14 Å of β-Ga₂O₃(-201), at its own lattice, and 11 Å of amorphous Al₂O₃, with two abrupt interfaces and no hydrogen. The glass was melted and quenched between the crystal's faces, with springs to keep the crystal whole, on the learned potential NEP89, and then annealed on the learned potential PET-MAD, while a restraint kept the layers from polarising along the normal. This one was chosen from 8 that r²SCAN relaxed, by their energies, gaps, built-in fields and odd coordinations. r²SCAN aged it by keeping whichever of 350 local disturbances lowered it, and relaxed its atoms and its period. It keeps a mean in-plane tension of 4 GPa, the interfaces' own included. It is one model of many possible local structures. The Al₂O₃ has partly ordered, following the crystal, with its O in five planes, so it is no true glass, though its band edges are taken as the glass's.", "method": "Plane-wave PAW DFT in our DFT code, with waves that fade out about a cutoff of 510 eV and end at 561, the one k-point (¼, ¼, ¼) and 0.01 eV of Gaussian smearing. The meta-GGA r²SCAN and the screened hybrid HSE06 each relaxed all the atoms, at a fixed lattice. The learned potential PET-MAD, which knows no charge, relaxed 46 starts of the bare defect and 46 with the passivant, and proposed their forms. Rough neutral single points, and then the relaxed states' orbitals, suggested which charges could be stable with the Fermi level between about 0.0 and 5.8 eV on HSE06's scale below. No charge past ±4 was tried, nor past ±2 in a cell that differs from the clean one only by an O atom or an added H. r²SCAN relaxed the likeliest forms, and any that were built by rule, with the charge +2, +1 or 0 when bare and +1 or 0 with the passivant. In each charge that the bare defect or the passivated one held, it also relaxed any new form among the lowest two that another learned potential found from those forms and 32 or more distortions. For the bare and the passivated defect that search had two rounds, whose starts and forms are counted together, repeats included. The second had more and other distortions, and handed up to twice as many forms to r²SCAN. HSE06 relaxed the lowest of them, and further starts. Each charge's lowest state was then solved again with a free spin and a search for lower electronic states. A charge counts only if it stays at the defect, and its periodic images are removed by this study's own solution of Komsa and Pasquarello's model for layered dielectrics. The single points are only of the charges that HSE06 holds. So small a cell can't show a shallow level. A layer's band edges are calculated apart, in the same functional on a k-mesh, and lined up by the potential at its inner atoms. They are the bulk material's, and lack a thin layer's confinement, though a monolayer's are those of the lone sheet. A crystal's have r²SCAN's shift from spin–orbit coupling, which nothing else has, and a glass's lie in the tails of its bands. No energy has vibrations or temperature.", "known_errors": "Against 10 measured activation energies of H₂'s reaction with dangling bonds and of the H's loss, with zero-point terms, HSE06 was 0.35 eV off on average (16% of their size). That missed our marks, but beat predicting no change between like cases. The others' mean misses were: HISS 0.36 eV (17%), r²SCAN 0.39 eV (18%). At the Si and Ge of a channel, its barriers counted from H₂ in the gas were on average 0.33 eV too low (21%), and its energies to free an H atom 0.48 eV too high (18%). Some of the measured barriers count from H₂ dissolved in the oxide, which could move that first error by 0.1 eV (6%) either way. Those are all in Si, SiGe, SiC or SiO₂, and no other material's, passivant's or step's energy was checked. r²SCAN's anharmonic X–H stretches were on average 2.6% from 12 measured ones, some of them on free surfaces. That failed our check, as it did no better between like cases than predicting no change. Against 10 measured levels of dangling bonds at Si and SiC under SiO₂, HSE06 was 0.58 eV off on average (28% of the gap). That failed our check, as it did no better between like cases than predicting no change. On Si its +1/0 levels were on average 0.31 eV too low (28%), and its 0/−1 levels 0.13 eV too high (12%). On SiC those of a C adatom over a second-layer C, which may not be the measured centre, were 2.01 eV too high (62%). Against 46 measured levels of main-group defects in bulk crystals, placed in the middle of such stacks' channels, HSE06 gave a value for 43, and was 0.13 eV off on average (7% of the gap). That missed our marks, but beat predicting no change between like cases. Against 24 measured levels of transition metals placed likewise, HSE06 was 0.18 eV off on average (13% of the gap). That passed our check. Against 9 measured levels in insulators, which are less surely assigned, HSE06 gave a value for 7, and was 0.54 eV off on average (8% of the insulator's calculated gap), mostly too low. That missed our marks, but beat predicting no change between like cases. Against 36 measured valence offsets at insulators, HSE06 was 0.73 eV off on average (36% of their size), mostly too low. That missed our marks, but beat predicting no change between like cases. HSE06's isotropic hyperfine couplings were a median of 22% from 9 measured ones. That missed our marks, but beat predicting no change between like cases. This stack's HSE06 barrier for holes from β-Ga₂O₃ into amorphous Al₂O₃, as a mean over its interfaces, is 0.77 eV (14% of the latter layer's calculated gap) under the median of 3 laboratories' measurements, which span 0.8 eV. A 4×4 k-mesh moved r²SCAN's formation energies of seven defects by up to 0.03 eV (about 1%) in a stack on Si that is 12 Å wide, and a Si vacancy's by 0.18 eV (about 5%) in one of 11 Å. The search for forms had one round unless the method says two, and it can miss a lower one, above all in a glass. After one round, a harder search put some charge over 0.1 eV lower in r²SCAN in 18 of 70 random defects, by 0.55 eV on average (19% of those formation energies) and up to 1.3. After two, a third round did so in 8 of 50 others, by 0.47 eV on average (23% of those formation energies) and up to 1.0. A state with fewer than two unpaired electrons had our DFT code's light search for lower electronic states, and its standard one lowered none of 180 such states. In 139 defects, VASP's r²SCAN levels on the same structures differed by 0.02 eV on average (0.8% of the first layer's HSE06 gap). In 73 cases drawn at random, a wider search from another seed found a passivated form over 0.1 eV lower in r²SCAN for 21, by up to 3.44 eV (74% of its binding energy). In 69 cases, VASP's r²SCAN binding energy on the same structures differed by 0.03 eV on average (0.5%).", "notes": ["The lone interstitial: In HSE06's charge −1 it brings the new bonds Al167–F271, Al186–F271 and Al197–F271. Charge +2 and +1 is lower in part of the gap, with holes in a new bond between two of the stack's anions beside the F.", "In HSE06 the valence band of amorphous Al₂O₃ reaches into the gap of β-Ga₂O₃, to 0.71 eV, so a level or a Fermi level under that lies in that band.", "Bare: No vacancy was annealed. An ionic glass can close up around an ionised one, so charge +2 may reach lower forms, which would raise its levels. In two bulk cells of amorphous IGZO, anneals gained 0.5 to 0.9 eV, though much of that may have been the glass's own ageing.", "Bare: The defect may have further levels in its own layer's wider gap, since a charge whose orbital lies in the bands of β-Ga₂O₃ can't be kept on it here.", "Bare: At a level outside the gap of β-Ga₂O₃, one of the two charges would in time give its carrier to those bands. It stays at the defect here, since this thin cell's gap is wider or its own atoms hold it.", "With the passivant: Other charges were tried only in r²SCAN, which gave none that HSE06 took up. This cell can't show a shallow level.", "With the passivant: The defect may have further levels in its own layer's wider gap, since a charge whose orbital lies in the bands of β-Ga₂O₃ can't be kept on it here."], "conventions": "Edges, levels and orbitals count from each functional's own valence edge of β-Ga₂O₃, where that layer comes nearest to the bare defect, though a lone interstitial inside that layer counts from the edge at its own place. A built-in field makes that edge vary with depth, which moves any energy that changes the charge. A binding energy is what it takes to remove the passivant, and a reaction energy is negative where passivation gives energy off. An energy at an edge or at mid-gap has the Fermi level there in β-Ga₂O₃, and each defect in its lowest held charge. Atoms keep their numbers in the clean stack, added ones follow those, and z runs across the layers. Each near atom is at its periodic image nearest the defect, so a bond may cross the cell's edge. An IAO charge is an atom's charge in our DFT code's intrinsic atomic orbitals.", "band_edges_eV": {"HSE06": {"β-Ga₂O₃": {"valence": 0.0, "conduction": 4.19}, "amorphous Al₂O₃": {"valence": 0.71, "conduction": 6.15}}, "HISS": {"β-Ga₂O₃": {"valence": 0.0, "conduction": 5.35}, "amorphous Al₂O₃": {"valence": 0.76, "conduction": 7.26}}, "TASK": {"β-Ga₂O₃": {"valence": 0.0, "conduction": 4.22}, "amorphous Al₂O₃": {"valence": 0.73, "conduction": 6.84}}, "r²SCAN": {"β-Ga₂O₃": {"valence": 0.0, "conduction": 3.02}, "amorphous Al₂O₃": {"valence": 0.67, "conduction": 5.05}}, "G₀W₀ from HSE06, in the bulk crystal, on HSE06's scale, with no like correction to the defect's levels": {"known_error": "G₀W₀'s edges aren't shown to be better than the hybrids'. It has no vertex terms or vibrations, its gap of Si is 1.41 eV, or 26% over the 1.12 measured at room temperature, and a start from r²SCAN made seven crystals' gaps 6 to 15% narrower.", "β-Ga₂O₃": {"valence": -1.09, "conduction": 4.38}}}, "binding_energy_eV": {"against a free F atom": {"with both in charge +1": {"HSE06": 7.41, "HISS": 7.81, "r²SCAN": 7.61}, "at the valence edge": {"HSE06": 2.35, "HISS": 1.8, "r²SCAN": 3.56}, "at mid-gap": {"HSE06": 4.45, "HISS": 4.48, "r²SCAN": 5.07}, "at the conduction edge": {"HSE06": 6.54, "HISS": 7.15, "r²SCAN": 6.58}}, "against interstitial F, as found at one place 5.2 Å into the amorphous Al₂O₃": {"at the valence edge, with that as the fluoride ion": {"HSE06": 2.82, "r²SCAN": 2.87}, "at mid-gap, with that as the fluoride ion": {"HSE06": 2.82, "r²SCAN": 2.87}, "at the conduction edge, with that as the fluoride ion": {"HSE06": 2.82, "r²SCAN": 2.87}, "at the valence edge, with that in its lowest charge, which in HSE06 is +2": {"HSE06": -3.01}}}, "reaction_energy_at_mid-gap_eV": {"exchanging atoms with F₂ molecules": {"HSE06": -3.67, "HISS": -3.83, "r²SCAN": -4.21}, "from HF, giving off 1/2 H₂": {"HSE06": -0.77, "HISS": -0.79, "r²SCAN": -1.39}}, "effect on the gap of β-Ga₂O₃": {"bare, it has the charge +2 across the gap, as a fixed charge or an ionised donor; with the passivant, it has the charge +1 across the gap, as a fixed charge or an ionised donor": ["HSE06", "HISS", "r²SCAN"]}, "lowest_held_charges_as_the_Fermi_level_rises_through_that_gap": {"bare": {"HSE06": ["+2"], "HISS": ["+2"], "TASK": ["+2", "0"], "r²SCAN": ["+2"]}, "passivated": {"HSE06": ["+1"], "HISS": ["+1"], "r²SCAN": ["+1"]}}, "charge_transition_levels_eV": {"bare": {"+2/+1, which are never the lowest together in HSE06": {"HSE06": 5.06, "HISS": 6.01, "TASK": 4.42, "r²SCAN": 4.06}, "+2/0": {"HSE06": 4.54, "HISS": 5.39, "TASK": 3.98, "r²SCAN": 3.65}, "+1/0, which are never the lowest together in HSE06": {"HSE06": 4.03, "HISS": 4.77, "TASK": 3.53, "r²SCAN": 3.23}}, "passivated": "No deep level was found."}, "agreement_of_the_functionals": {"spread_of_the_binding_energy_at_mid-gap": "0.62 eV, or 14% of HSE06's binding energy", "all_give_the_reaction_with_the_elements_one_sign": true, "all_give_one_effect_on_the_gap": true}, "bare_at_mid-gap_in_HSE06": [{"charge": "+2", "net_spin_moment_mu_B": 0, "atoms": [{"atom": "Al185", "bonds_angstrom": {"O127": 1.859, "O208": 1.866, "O254": 1.878, "O252": 1.893, "O139": 1.947}, "iao_charge": 1.33, "iao_charge_in_the_clean_stack": 1.32}, {"atom": "Al192", "bonds_angstrom": {"O267": 1.761, "O122": 1.782, "O236": 1.787, "O138": 1.821}, "bond_angles_degrees": [96.0, 97.5, 107.7, 112.0, 114.6, 127.4], "iao_charge": 1.33, "iao_charge_in_the_clean_stack": 1.3}, {"atom": "Al151", "bonds_angstrom": {"O208": 1.726, "O259": 1.76, "O257": 1.766, "O218": 1.785}, "bond_angles_degrees": [90.4, 93.5, 113.4, 116.7, 116.9, 119.0], "iao_charge": 1.38, "iao_charge_in_the_clean_stack": 1.33}, {"atom": "Ga2", "bonds_angstrom": {"O141": 1.852, "O149": 1.869, "O214": 1.89, "O138": 1.97, "O199": 2.295}, "iao_charge": 1.15, "iao_charge_in_the_clean_stack": 1.13}, {"atom": "O267", "bonds_angstrom": {"Al192": 1.761, "Al187": 1.764, "Ga3": 2.271}, "bond_angles_degrees": [116.0, 117.3, 126.7], "iao_charge": -0.88, "iao_charge_in_the_clean_stack": -0.85}, {"atom": "Ga13", "bonds_angstrom": {"O102": 1.92, "O104": 1.927, "O142": 1.935, "O113": 2.038, "O122": 2.11}, "iao_charge": 1.14, "iao_charge_in_the_clean_stack": 1.12}, {"atom": "O127", "bonds_angstrom": {"Al185": 1.859, "Ga7": 2.042, "Ga12": 2.06}, "bond_angles_degrees": [90.8, 98.7, 124.7], "iao_charge": -0.8, "iao_charge_in_the_clean_stack": -0.78}, {"atom": "O135", "bonds_angstrom": {"Ga3": 1.858, "Ga8": 1.913, "Ga7": 1.913}, "bond_angles_degrees": [101.1, 127.0, 128.5], "iao_charge": -0.77, "iao_charge_in_the_clean_stack": -0.77}], "distances_across_the_defect_angstrom": {"Al185–Al151": 3.38, "Al192–Al151": 4.13, "Al185–Al192": 4.38}, "new_bonds_angstrom": {"O139–Al185": 1.95, "Al185–O252": 1.89}, "broken_bonds_angstrom": {"Ga2–O267": 2.74, "Ga13–O127": 2.43, "O135–Al185": 2.97}, "largest_move_of_a_host_atom_angstrom": {"within 5 Å": 1.08, "beyond": 0.19}, "included_correction_for_periodic_images_eV": 0.35}], "passivated_in_HSE06": [{"charge": "+1", "net_spin_moment_mu_B": 0, "atoms": [{"atom": "F271", "bonds_angstrom": {"Al192": 1.831, "Al151": 1.852}, "bond_angles_degrees": [143.9], "iao_charge": -0.5}, {"atom": "Ga13", "bonds_angstrom": {"O102": 1.929, "O104": 1.93, "O142": 1.937, "O113": 2.044, "O122": 2.053}, "iao_charge": 1.14, "iao_charge_in_the_clean_stack": 1.12}, {"atom": "O127", "bonds_angstrom": {"Al185": 1.872, "Ga7": 2.026, "Ga12": 2.03}, "bond_angles_degrees": [90.8, 101.0, 126.5], "iao_charge": -0.8, "iao_charge_in_the_clean_stack": -0.78}, {"atom": "O135", "bonds_angstrom": {"Ga3": 1.879, "Ga8": 1.928, "Ga7": 1.932}, "bond_angles_degrees": [101.5, 126.0, 126.2], "iao_charge": -0.78, "iao_charge_in_the_clean_stack": -0.77}, {"atom": "Al185", "bonds_angstrom": {"O208": 1.844, "O127": 1.872, "O254": 1.898, "O252": 1.903, "O139": 1.957}, "iao_charge": 1.33, "iao_charge_in_the_clean_stack": 1.32}], "new_bonds_angstrom": {"O139–Al185": 1.96, "Al151–F271": 1.85, "Al185–O252": 1.9, "Al192–F271": 1.83}, "broken_bonds_angstrom": {"Ga13–O127": 2.48, "O135–Al185": 2.93}, "largest_move_of_a_host_atom_angstrom": {"within 5 Å": 1.05, "beyond": 0.3}, "included_correction_for_periodic_images_eV": 0.08, "near_atoms_angstrom": {"F271": [0.0, 0.0, 0.0], "Al192": [-0.45, -1.55, 0.87], "Al151": [0.61, 0.69, -1.61], "O257": [0.44, -0.96, -2.35], "O267": [1.02, -2.37, 0.17], "O122": [-1.02, -0.57, 2.31], "O218": [-0.67, 1.97, -1.56], "O208": [2.18, 1.12, -0.93], "O236": [-1.86, -1.93, -0.22], "O127": [1.51, 2.08], "Al185": [2.76, 0.99, 0.81], "Al187": [1.25, -2.34, -1.6], "O238": [-2.99, 0.98, -0.19], "O135": [1.72, -1.18, 2.48], "Al160": [-3.18, -0.75, -0.66], "O142": [-1.54, 2.33, 1.88], "Al198": [-2.32, 2.3, -1.17], "Ga13": [-0.66, 1.24, 3.21], "O254": [3.46, -0.73, 0.41], "Ga3": [2.79, -2.29, 1.42], "Ga8": [0.18, -1.73, 3.51], "Ga7": [2.31, 0.37, 3.48], "O113": [0.55, 0.08, 4.38], "O252": [4.25, 1.91, 0.06], "O139": [3.93, 0.86, 2.38], "Ga12": [1.54, 3.37, 3.05], "O104": [-2.19, 0.69, 4.25], "O102": [0.01, 2.8, 4.13]}}], "higher_forms_with_the_passivant": {"charge +1": {"HSE06": [{"eV_higher": 0.13, "net_spin_moment_mu_B": 0, "new_bonds_angstrom": {"O139–Al185": 2.03, "Al151–F271": 1.96, "Al185–F271": 2.01, "Al192–F271": 2.0}}], "r²SCAN": [{"eV_higher": 0.07, "net_spin_moment_mu_B": 0, "new_bonds_angstrom": {"O139–Al185": 2.05, "Al151–F271": 1.96, "Al185–F271": 2.0, "Al192–F271": 2.0}}, {"eV_higher": 1.13, "net_spin_moment_mu_B": 0, "new_bonds_angstrom": {"Ga5–O252": 2.04, "O139–Al185": 1.92, "Al151–F271": 1.72, "Al159–O208": 1.92, "Al185–F271": 1.83}, "broken_bonds_angstrom": {"Ga2–O267": 2.61, "O135–Al185": 2.62, "Al151–O208": 3.43}}]}}, "charges_tried_and_not_held_with_the_passivant": {"r²SCAN": {"0": "an electron lay in the stack's own empty states, wholly or in part"}}, "run_times": ["r²SCAN relaxation in our DFT code, 39 runs (269 to 271 atoms): 60 to 954 s each on 16 vCPUs (AMD EPYC, AMD EPYC 9755, AMD EPYC 9R45, Intel Xeon, Intel Xeon 6975P-C, Intel Xeon Platinum 8488C).", "search of the defect's forms with the learned potential PET-MAD, 6 runs (269 to 271 atoms): 208 to 406 s each on 16 vCPUs (AMD EPYC, Intel Xeon).", "r²SCAN single point with a search for lower states in our DFT code, 6 runs (269 to 271 atoms): 108 to 770 s each on 16 vCPUs (AMD EPYC, AMD EPYC 9755, Intel Xeon, Intel Xeon Platinum 8259CL, Intel Xeon Platinum 8488C).", "r²SCAN rough single points on the proposed forms in our DFT code, 15 runs (269 to 271 atoms): 24 to 938 s each on 16 vCPUs (AMD EPYC, AMD EPYC 9755, Intel Xeon, Intel Xeon 6975P-C, Intel Xeon Platinum 8259CL).", "relaxations with a learned potential, and not DFT, 12 runs (269 to 271 atoms): 8 to 19 s each on one shared H100.", "HSE06 relaxation in our DFT code, 11 runs (269 to 271 atoms): 278 to 3,979 s each on 16 vCPUs (AMD EPYC, Intel Xeon, Intel Xeon 6975P-C).", "HSE06 single point with a search for lower states in our DFT code, 8 runs (269 to 271 atoms): 558 to 1,816 s each on 32 vCPUs (AMD EPYC, AMD EPYC 9755, Intel Xeon).", "HISS single point with a search for lower states in our DFT code, 3 runs (269 to 270 atoms): 51 to 75 s each on one H100.", "HISS single point with a search for lower states in our DFT code, 2 runs (269 to 270 atoms): 734 to 1,405 s each on 32 vCPUs (AMD EPYC, Intel Xeon).", "TASK single point with a search for lower states in our DFT code, 4 runs (269 to 270 atoms): 107 to 319 s each on 16 vCPUs (AMD EPYC, AMD EPYC 9755).", "r²SCAN relaxation in our DFT code, 8 runs (270 atoms): 10 to 14 s each on one H100.", "r²SCAN single point with a search for lower states in our DFT code (270 atoms): 11 s on one H100.", "HSE06 relaxation in our DFT code, 2 runs (270 atoms): 15 s each on one H100.", "HSE06 single point with a search for lower states in our DFT code (270 atoms): 37 s on one H100."]}